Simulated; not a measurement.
{"formula": "Mn2Ir", "space_group": "Cmcm", "property": "Raman spectrum", "method": {"name": "harmonic modes at Γ, from force constants by displacements in r²SCAN", "program": "The DFT code, with our own scripts for the modes and their symmetries", "known_error": "In our tests on 8 metals, half of 23 measured Raman lines were met within 2.1%, but three were 13 to 15% off."}, "notes": ["The lines' areas aren't calculated.", "Scattering by magnons is left out.", "The k-points can move a metal's low modes far: in our tests a denser mesh raised one by half in one metal, and made a large imaginary one real in another.", "The values leave out spin–orbit coupling.", "The remaining notes are on the crystal's structure and ground state.", "r²SCAN can give a metal moments that are too large, or that the real one lacks, and can choose the wrong order.", "r²SCAN's large moments on Mn made several metals' volumes over 5% too large in our tests."], "caution": "Some of these results are doubtful; see the notes after them.", "structure": {"cell": {"a": 3.748, "b": 11.653, "c": 3.797}, "sites": [["Mn", "4c", 0, 0.0782, 0.25], ["Mn", "4c", 0, 0.7531, 0.25], ["Ir", "4c", 0, 0.4144, 0.25]], "relaxed_in": "r²SCAN", "starting_structure": "a calculated one from the Alexandria database"}, "values": {"lines_allowed_by_symmetry": 9, "strongest_line_cm-1": null, "strongest_line_percent_of_area": null, "strongest_line_efficiency_1e-9_per_cm_per_sr": null, "total_efficiency_1e-9_per_cm_per_sr": null, "lines": [{"frequency_cm-1": 118, "symmetry": "B3g", "kinetic_energy_and_motion": "Ir 90%"}, {"frequency_cm-1": 127, "symmetry": "B1g", "kinetic_energy_and_motion": "Ir 97%"}, {"frequency_cm-1": 147, "symmetry": "Ag", "kinetic_energy_and_motion": "Ir 95%"}, {"frequency_cm-1": 199, "symmetry": "B1g", "kinetic_energy_and_motion": "Mn 99%"}, {"frequency_cm-1": 209, "symmetry": "Ag", "kinetic_energy_and_motion": "Mn 96%"}, {"frequency_cm-1": 212, "symmetry": "B3g", "kinetic_energy_and_motion": "Mn 98%"}, {"frequency_cm-1": 243, "symmetry": "Ag", "kinetic_energy_and_motion": "Mn 100%"}, {"frequency_cm-1": 250, "symmetry": "B3g", "kinetic_energy_and_motion": "Mn 92%"}, {"frequency_cm-1": 255, "symmetry": "B1g", "kinetic_energy_and_motion": "Mn 99%"}], "optical_modes_by_where_symmetry_allows_them": {"Raman": "3Ag + 3B1g + 3B3g", "infrared": "2B1u + 2B2u + 2B3u"}}, "ground_state": {"method": "r²SCAN", "program": "dft", "energy_above_hull_meV_per_atom": 12, "magnetic_order": "antiferromagnetic"}, "notes_on_the_results": {"notes": ["In r²SCAN the crystal has no gap, so any laser would be in resonance.", "A separate calculation of its harmonic spectrum, by frozen waves, found no imaginary mode at its own wavevectors.", "The remaining notes are on the crystal's structure and ground state.", "The crystal lies 12 meV per atom above another structure of this formula, one from our own calculations in space group Cmmm."]}, "run_times": {"this_property": ["r²SCAN finite-difference Γ-point phonons with their ground state (6 atoms, 972 k-points, spin-polarised): 8.0 min on 16 vCPUs (AMD EPYC)."]}}